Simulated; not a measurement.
{"material": "amorphous Si₀.₈Sr₀.₂O₁.₈ on SiGe", "family": "amorphous insulators on silicon, germanium and other cubic channels", "design": {"channel": "SiGe", "host": "Si", "guest": "Sr", "share": 0.2, "nitrogen": 0}, "what": "one periodic stack of amorphous Si₀.₈Sr₀.₂O₁.₈ and SiGe(001), with two interfaces", "formula": "Sr9Ge44O97Si80", "method": "A stack is periodic, with two abrupt interfaces on SiGe(001), and has no native oxide, interlayer, hydrogen or fixed charge. The insulator has just enough extra anions to take the electrons of the faces' cut bonds. The channel is an unstrained, ordered cell of eight atoms, and not a random alloy. The insulator was melted and quenched between the faces by the learned potential PET-MAD, with every mass set to 25 u, under restraints that keep the channel whole, its back bonds free of anions, the anions apart and the film unpolarised. Then r²SCAN relaxed it for up to about eight steps at one k-point, with the channel's inner planes held, and lined up the two sides by the potentials at their atoms. The insulator's edges are medians over 6 cells of the glass alone, which PET-MAD quenched and r²SCAN relaxed. They are from PBE0 with 1/ε∞ of exact exchange, in one snapshot of PET-MAD's zero-point and 300 K vibrations. The channel's edges are HSE06's at r²SCAN's lattice, with the valence edge raised as spin–orbit coupling raises r²SCAN's. The code is our DFT code, but for the channel's lattice and spin–orbit shift and the glass's ε∞, which are VASP's.", "check_against_measurements": {"summary": "This method failed its check, against internal photoemission from one group on 12 channels and photoemission from seven groups on silicon. Between channels, a change in the insulator's conduction edge over the channel's valence edge was 0.68 eV off (root mean square), where 0.5 was allowed and predicting no change gives 0.70. A change of insulator was 0.69 eV off for electrons, against 0.64, and 0.87 for holes, against 0.92. Without silica, both were about twice as far off as predicting no change. Against internal photoemission, the conduction edges of insulators other than silica lay 0.5 eV too low on silicon, on average, and 0.5 eV too high on germanium. Barriers for holes were 0.7 eV too high on average, and Al₂O₃'s and HfO₂'s on silicon 0.9 to 2.3 eV too high. Nine of the alloy channels weren't compared, SiGe among them. The channel's gap, which the barrier for electrons subtracts, is unchecked, as are the density, the permittivity and the bonds.", "properties": {}}, "caveats": ["The potential feels no long-range field, and it sets where the ions near the interface end up, and so the interface's dipole. Melting eight pairs again in r²SCAN moved their mean barriers by up to 0.7 eV, and the standard errors leave that out.", "A stack has a gap if r²SCAN gives it over 0.3 eV at its one k-point. The others are averaged in, and the mean is unsound if they are the majority.", "By our own rule, a cell is partly crystallised if its cations' strongest Bragg peak is over half a perfect crystal's. Glassy ones have 0.15 to 0.4 of it, and some lie between.", "The hybrid's gaps of these glasses can miss those of real films by about 2 eV either way. Silica's is 9.9 eV against a measured 8.9 (Afanas'ev and Stesmans, 2000)."], "this_stack": {"electron_barrier_ev": 3.749, "hole_barrier_ev": 3.565, "r2scan_gap_at_one_k_point_ev": 0.72}, "mean_of_all_stacks": {"electron_barrier_ev": 3.106, "hole_barrier_ev": 4.207, "percent_with_a_gap": 60.0}, "partly_crystallised": false, "strongest_bragg_peak_of_the_cations": 0.176, "mean_atom_of_the_channel_faces": {"bonds_to_insulator_anions": 1.938, "bonds_to_insulator_cations": 0.0, "bonds_along_the_face": 0.0, "share_with_under_four_bonds": 0.062}, "largest_force_left_ev_angstrom": 0.14, "quench_ps": 13.8, "structure_from_learned_potential": {"lattice_angstrom": [[11.106, 0.0, 0.0], [0.0, 11.106, 0.0], [0.0, 0.0, 33.838]], "sites_fractional": [["Si", 0.0176, 0.0226, 0.4158], ["Ge", 0.2244, 0.2347, 0.4126], ["Si", 0.9524, 0.4512, 0.4122], ["Ge", 0.2578, 0.7726, 0.415], ["Si", 0.5473, 0.0374, 0.4089], ["Ge", 0.7507, 0.255, 0.3931], ["Si", 0.5215, 0.5283, 0.4027], ["Ge", 0.7214, 0.733, 0.4089], ["Si", 0.1118, 0.3738, 0.3712], ["Ge", 0.3804, 0.1266, 0.3732], ["Si", 0.1165, 0.88, 0.3736], ["Ge", 0.3805, 0.6462, 0.3691], ["Si", 0.6149, 0.3857, 0.3616], ["Ge", 0.8914, 0.1168, 0.3662], ["Si", 0.62, 0.8797, 0.3682], ["Ge", 0.8769, 0.619, 0.3726], ["Si", 0.0066, 0.2503, 0.3268], ["Ge", 0.2475, 0.9997, 0.331], ["Si", 0.0024, 0.7486, 0.3313], ["Ge", 0.2462, 0.5052, 0.3317], ["Si", 0.4964, 0.2476, 0.3274], ["Ge", 0.7507, 0.9987, 0.3277], ["Si", 0.5043, 0.7569, 0.3264], ["Ge", 0.752, 0.5068, 0.3263], ["Si", 0.1223, 0.125, 0.2872], ["Ge", 0.3778, 0.375, 0.2872], ["Si", 0.1223, 0.625, 0.2872], ["Ge", 0.3778, 0.875, 0.2872], ["Si", 0.6223, 0.125, 0.2872], ["Ge", 0.8778, 0.375, 0.2872], ["Si", 0.6223, 0.625, 0.2872], ["Ge", 0.8778, 0.875, 0.2872], ["Si", 0.0027, 0.0, 0.2462], ["Ge", 0.2472, 0.25, 0.2462], ["Si", 0.0027, 0.5, 0.2462], ["Ge", 0.2472, 0.75, 0.2462], ["Si", 0.5027, 0.0, 0.2462], ["Ge", 0.7472, 0.25, 0.2462], ["Si", 0.5027, 0.5, 0.2462], ["Ge", 0.7472, 0.75, 0.2462], ["Si", 0.1223, 0.375, 0.2051], ["Ge", 0.3778, 0.125, 0.2051], ["Si", 0.1223, 0.875, 0.2051], ["Ge", 0.3778, 0.625, 0.2051], ["Si", 0.6223, 0.375, 0.2051], ["Ge", 0.8778, 0.125, 0.2051], ["Si", 0.6223, 0.875, 0.2051], ["Ge", 0.8778, 0.625, 0.2051], ["Si", 0.0027, 0.25, 0.1641], ["Ge", 0.2472, 0.0, 0.1641], ["Si", 0.0027, 0.75, 0.1641], ["Ge", 0.2472, 0.5, 0.1641], ["Si", 0.5027, 0.25, 0.1641], ["Ge", 0.7472, 0.0, 0.1641], ["Si", 0.5027, 0.75, 0.1641], ["Ge", 0.7472, 0.5, 0.1641], ["Si", 0.1223, 0.125, 0.1231], ["Ge", 0.3778, 0.375, 0.1231], ["Si", 0.1223, 0.625, 0.1231], ["Ge", 0.3778, 0.875, 0.1231], ["Si", 0.6223, 0.125, 0.1231], ["Ge", 0.8778, 0.375, 0.1231], ["Si", 0.6223, 0.625, 0.1231], ["Ge", 0.8778, 0.875, 0.1231], ["Si", 0.0061, 0.0047, 0.0793], ["Ge", 0.2544, 0.2385, 0.0822], ["Si", 0.0044, 0.4998, 0.0823], ["Ge", 0.2496, 0.744, 0.0823], ["Si", 0.5036, 0.0003, 0.0801], ["Ge", 0.7491, 0.2474, 0.0801], ["Si", 0.5051, 0.4969, 0.0842], ["Ge", 0.7482, 0.7477, 0.0821], ["Si", 0.1382, 0.3775, 0.0459], ["Ge", 0.3783, 0.1178, 0.0364], ["Si", 0.1256, 0.8645, 0.0413], ["Ge", 0.3892, 0.6232, 0.0438], ["Si", 0.6141, 0.3714, 0.0421], ["Ge", 0.8954, 0.1508, 0.0349], ["Si", 0.6261, 0.8747, 0.04], ["Ge", 0.8739, 0.6184, 0.0413], ["Si", 0.0168, 0.3167, 0.9947], ["Ge", 0.249, 0.9792, 0.9955], ["Si", 0.9778, 0.7634, 0.0034], ["Ge", 0.2769, 0.4813, 0.0029], ["Si", 0.4777, 0.273, 0.9991], ["Ge", 0.7814, 0.9849, 0.0021], ["Si", 0.5261, 0.724, 0.0026], ["Ge", 0.7232, 0.5105, 0.0001], ["O", 0.7644, 0.1736, 0.7438], ["Si", 0.5288, 0.4031, 0.742], ["O", 0.0346, 0.6884, 0.9668], ["O", 0.3103, 0.0333, 0.8478], ["Si", 0.8512, 0.6671, 0.6349], ["O", 0.8807, 0.8645, 0.99], ["Si", 0.7588, 0.3938, 0.9092], ["O", 0.0092, 0.5033, 0.4525], ["O", 0.5175, 0.6584, 0.8581], ["Si", 0.177, 0.1134, 0.7322], ["O", 0.0678, 0.2537, 0.9554], ["Si", 0.4921, 0.2698, 0.5692], ["O", 0.4225, 0.9427, 0.5223], ["O", 0.4069, 0.7906, 0.5807], ["O", 0.7733, 0.5511, 0.6364], ["O", 0.4278, 0.4503, 0.428], ["Si", 0.4046, 0.3667, 0.4667], ["O", 0.0951, 0.4432, 0.7693], ["O", 0.8, 0.496, 0.8782], ["Si", 0.4964, 0.1136, 0.6281], ["O", 0.4624, 0.1614, 0.8928], ["Si", 0.3868, 0.7953, 0.7844], ["O", 0.3078, 0.9429, 0.9485], ["O", 0.3838, 0.4761, 0.5004], ["O", 0.0949, 0.6265, 0.5153], ["Si", 0.7608, 0.2912, 0.7736], ["Si", 0.1297, 0.3778, 0.7239], ["Si", 0.9631, 0.4815, 0.7502], ["O", 0.5015, 0.1417, 0.8174], ["Sr", 0.1511, 0.3928, 0.8428], ["O", 0.3164, 0.1498, 0.7343], ["O", 0.6918, 0.1099, 0.9134], ["Sr", 0.4851, 0.432, 0.8371], ["Sr", 0.1668, 0.9077, 0.8661], ["O", 0.0327, 0.8364, 0.5783], ["Si", 0.7833, 0.0361, 0.7615], ["O", 0.0627, 0.8433, 0.7186], ["Sr", 0.2957, 0.6903, 0.5141], ["O", 0.375, 0.5665, 0.5697], ["O", 0.1445, 0.8546, 0.6458], ["O", 0.0339, 0.2192, 0.8267], ["Si", 0.8333, 0.1362, 0.9055], ["O", 0.1929, 0.6577, 0.4458], ["O", 0.7959, 0.2387, 0.8164], ["O", 0.9037, 0.0444, 0.7881], ["O", 0.9325, 0.6218, 0.7584], ["O", 0.5023, 0.2907, 0.7107], ["Si", 0.3586, 0.6709, 0.6043], ["O", 0.5203, 0.9901, 0.4542], ["O", 0.7839, 0.9345, 0.7255], ["Sr", 0.6516, 0.1394, 0.4926], ["Sr", 0.6876, 0.6837, 0.7445], ["Si", 0.7003, 0.9735, 0.6062], ["O", 0.3786, 0.3699, 0.9838], ["O", 0.1009, 0.2357, 0.733], ["O", 0.8029, 0.7587, 0.8025], ["O", 0.6286, 0.3519, 0.7746], ["O", 0.2133, 0.6863, 0.6005], ["Si", 0.0755, 0.9284, 0.6796], ["Si", 0.9041, 0.6039, 0.8799], ["O", 0.5606, 0.1617, 0.5508], ["Si", 0.5782, 0.2024, 0.9154], ["O", 0.8288, 0.9783, 0.5826], ["Si", 0.1299, 0.8671, 0.7604], ["O", 0.7573, 0.8179, 0.4525], ["O", 0.277, 0.2979, 0.4574], ["O", 0.0035, 0.4417, 0.7059], ["O", 0.9701, 0.613, 0.8358], ["Si", 0.817, 0.8902, 0.6808], ["O", 0.33, 0.7634, 0.8996], ["O", 0.7106, 0.91, 0.6492], ["O", 0.6261, 0.3352, 0.8981], ["O", 0.9102, 0.0812, 0.9423], ["O", 0.4199, 0.0223, 0.5996], ["O", 0.8747, 0.8495, 0.5199], ["Sr", 0.6724, 0.8159, 0.8651], ["O", 0.938, 0.9575, 0.6658], ["O", 0.5317, 0.8954, 0.9131], ["O", 0.1497, 0.0478, 0.6898], ["O", 0.5833, 0.5077, 0.7137], ["O", 0.4201, 0.4501, 0.7676], ["O", 0.1151, 0.1233, 0.4295], ["O", 0.2009, 0.5224, 0.9586], ["Si", 0.3863, 0.151, 0.8502], ["O", 0.532, 0.0735, 0.7416], ["Si", 0.5353, 0.0355, 0.7876], ["O", 0.1075, 0.0484, 0.9844], ["O", 0.6556, 0.1369, 0.4182], ["Si", 0.4125, 0.4482, 0.5463], ["O", 0.1455, 0.0121, 0.7659], ["O", 0.6766, 0.9955, 0.7921], ["O", 0.4776, 0.7136, 0.7601], ["O", 0.6259, 0.6091, 0.4234], ["O", 0.9992, 0.6648, 0.6327], ["O", 0.4826, 0.7524, 0.48], ["O", 0.9828, 0.4545, 0.9797], ["Si", 0.0588, 0.1088, 0.9432], ["O", 0.7524, 0.4443, 0.9539], ["Si", 0.0949, 0.7575, 0.6139], ["O", 0.5481, 0.4096, 0.5625], ["O", 0.5527, 0.2176, 0.9627], ["Si", 0.4644, 0.92, 0.5682], ["O", 0.4474, 0.0931, 0.6717], ["O", 0.1172, 0.0738, 0.9038], ["O", 0.8473, 0.4039, 0.763], ["O", 0.3207, 0.7512, 0.8246], ["Sr", 0.5841, 0.4669, 0.6431], ["O", 0.2646, 0.8097, 0.7556], ["O", 0.641, 0.098, 0.6215], ["Si", 0.4474, 0.1566, 0.7146], ["O", 0.8485, 0.3514, 0.4241], ["O", 0.975, 0.7365, 0.4565], ["O", 0.8281, 0.7437, 0.6784], ["O", 0.3302, 0.2815, 0.8437], ["O", 0.8528, 0.2818, 0.9063], ["O", 0.9431, 0.9693, 0.4542], ["O", 0.6096, 0.9097, 0.5745], ["Si", 0.0594, 0.5511, 0.9518], ["Si", 0.8903, 0.8501, 0.5679], ["Si", 0.9345, 0.7055, 0.7994], ["Si", 0.066, 0.6281, 0.4704], ["O", 0.4196, 0.6307, 0.644], ["O", 0.4801, 0.2563, 0.6175], ["O", 0.625, 0.6307, 0.9857], ["O", 0.0496, 0.8034, 0.7952], ["Sr", 0.3489, 0.597, 0.715], ["O", 0.3563, 0.3149, 0.5551], ["O", 0.3082, 0.5442, 0.8622], ["O", 0.8201, 0.7498, 0.5945], ["O", 0.4323, 0.7646, 0.9698], ["O", 0.8722, 0.0745, 0.8644], ["O", 0.515, 0.2849, 0.4766], ["O", 0.8517, 0.7269, 0.894], ["O", 0.3076, 0.882, 0.4522], ["O", 0.4554, 0.9187, 0.795], ["Si", 0.9141, 0.1483, 0.8239], ["Si", 0.41, 0.8484, 0.93], ["Si", 0.3742, 0.6714, 0.8627], ["O", 0.0159, 0.5414, 0.9064], ["Si", 0.4386, 0.8848, 0.4767], ["Si", 0.8881, 0.8413, 0.4723], ["O", 0.2466, 0.4155, 0.7023]]}, "structure_after_r2scan": {"lattice_angstrom": [[11.106, 0.0, 0.0], [0.0, 11.106, 0.0], [0.0, 0.0, 33.838]], "sites_fractional": [["Si", 0.0179, 0.0219, 0.4136], ["Ge", 0.2238, 0.2317, 0.4106], ["Si", 0.9543, 0.4535, 0.4121], ["Ge", 0.2547, 0.7705, 0.4126], ["Si", 0.5488, 0.0395, 0.4116], ["Ge", 0.7491, 0.2553, 0.396], ["Si", 0.5215, 0.5304, 0.4034], ["Ge", 0.7216, 0.7325, 0.4083], ["Si", 0.1114, 0.3727, 0.3711], ["Ge", 0.3835, 0.1269, 0.3738], ["Si", 0.1151, 0.8779, 0.3722], ["Ge", 0.3811, 0.6463, 0.3686], ["Si", 0.613, 0.3833, 0.3635], ["Ge", 0.8876, 0.1198, 0.3667], ["Si", 0.6192, 0.8807, 0.3696], ["Ge", 0.8767, 0.6198, 0.3726], ["Si", 0.0052, 0.2503, 0.3265], ["Ge", 0.2492, 0.9993, 0.3308], ["Si", 0.0008, 0.7474, 0.3301], ["Ge", 0.2466, 0.5041, 0.3313], ["Si", 0.497, 0.2476, 0.3273], ["Ge", 0.7495, 0.9981, 0.3279], ["Si", 0.5045, 0.7586, 0.3263], ["Ge", 0.7501, 0.5039, 0.3269], ["Si", 0.1223, 0.125, 0.2872], ["Ge", 0.3778, 0.375, 0.2872], ["Si", 0.1223, 0.625, 0.2872], ["Ge", 0.3778, 0.875, 0.2872], ["Si", 0.6223, 0.125, 0.2872], ["Ge", 0.8778, 0.375, 0.2872], ["Si", 0.6223, 0.625, 0.2872], ["Ge", 0.8778, 0.875, 0.2872], ["Si", 0.0027, 0.0, 0.2462], ["Ge", 0.2472, 0.25, 0.2462], ["Si", 0.0027, 0.5, 0.2462], ["Ge", 0.2472, 0.75, 0.2462], ["Si", 0.5027, 0.0, 0.2462], ["Ge", 0.7472, 0.25, 0.2462], ["Si", 0.5027, 0.5, 0.2462], ["Ge", 0.7472, 0.75, 0.2462], ["Si", 0.1223, 0.375, 0.2051], ["Ge", 0.3778, 0.125, 0.2051], ["Si", 0.1223, 0.875, 0.2051], ["Ge", 0.3778, 0.625, 0.2051], ["Si", 0.6223, 0.375, 0.2051], ["Ge", 0.8778, 0.125, 0.2051], ["Si", 0.6223, 0.875, 0.2051], ["Ge", 0.8778, 0.625, 0.2051], ["Si", 0.0027, 0.25, 0.1641], ["Ge", 0.2472, 0.0, 0.1641], ["Si", 0.0027, 0.75, 0.1641], ["Ge", 0.2472, 0.5, 0.1641], ["Si", 0.5027, 0.25, 0.1641], ["Ge", 0.7472, 0.0, 0.1641], ["Si", 0.5027, 0.75, 0.1641], ["Ge", 0.7472, 0.5, 0.1641], ["Si", 0.1223, 0.125, 0.1231], ["Ge", 0.3778, 0.375, 0.1231], ["Si", 0.1223, 0.625, 0.1231], ["Ge", 0.3778, 0.875, 0.1231], ["Si", 0.6223, 0.125, 0.1231], ["Ge", 0.8778, 0.375, 0.1231], ["Si", 0.6223, 0.625, 0.1231], ["Ge", 0.8778, 0.875, 0.1231], ["Si", 0.007, 0.0043, 0.0791], ["Ge", 0.255, 0.2379, 0.0823], ["Si", 0.0038, 0.5001, 0.0827], ["Ge", 0.2494, 0.7448, 0.0828], ["Si", 0.5017, 0.001, 0.08], ["Ge", 0.749, 0.2476, 0.0808], ["Si", 0.5028, 0.4986, 0.0845], ["Ge", 0.7488, 0.7469, 0.0822], ["Si", 0.1384, 0.3778, 0.0464], ["Ge", 0.3763, 0.1173, 0.0353], ["Si", 0.126, 0.8637, 0.0411], ["Ge", 0.3871, 0.625, 0.0434], ["Si", 0.6148, 0.373, 0.0434], ["Ge", 0.8967, 0.156, 0.0347], ["Si", 0.6229, 0.8724, 0.0401], ["Ge", 0.8741, 0.6173, 0.0409], ["Si", 0.0202, 0.3188, 0.9946], ["Ge", 0.245, 0.978, 0.9944], ["Si", 0.9793, 0.7618, 0.0035], ["Ge", 0.2763, 0.4813, 0.0032], ["Si", 0.4782, 0.2761, 0.0013], ["Ge", 0.7906, 0.979, 0.0085], ["Si", 0.5247, 0.7228, 0.0017], ["Ge", 0.7214, 0.5104, 0.0011], ["O", 0.7637, 0.1638, 0.7418], ["Si", 0.5239, 0.4007, 0.7391], ["O", 0.0356, 0.6888, 0.9663], ["O", 0.3145, 0.0242, 0.8546], ["Si", 0.8322, 0.6656, 0.6308], ["O", 0.8817, 0.8631, 0.9891], ["Si", 0.7559, 0.3963, 0.91], ["O", 0.0106, 0.5045, 0.4527], ["O", 0.5148, 0.6545, 0.8564], ["Si", 0.1691, 0.1064, 0.7294], ["O", 0.0667, 0.2537, 0.9552], ["Si", 0.422, 0.23, 0.5691], ["O", 0.405, 0.9047, 0.5218], ["O", 0.4104, 0.7565, 0.5784], ["O", 0.751, 0.5514, 0.6307], ["O", 0.4243, 0.4643, 0.431], ["Si", 0.4022, 0.3655, 0.4654], ["O", 0.0867, 0.4355, 0.7681], ["O", 0.7969, 0.5004, 0.8795], ["Si", 0.4755, 0.0828, 0.6284], ["O", 0.4508, 0.1725, 0.8987], ["Si", 0.3754, 0.8013, 0.7813], ["O", 0.3026, 0.9374, 0.9475], ["O", 0.3732, 0.4593, 0.5027], ["O", 0.1052, 0.6274, 0.5145], ["Si", 0.7539, 0.2817, 0.7712], ["Si", 0.1199, 0.371, 0.7226], ["Si", 0.9544, 0.4744, 0.7494], ["O", 0.5099, 0.1242, 0.8264], ["Sr", 0.1478, 0.3803, 0.8413], ["O", 0.3082, 0.1435, 0.728], ["O", 0.6845, 0.1147, 0.9131], ["Sr", 0.4794, 0.4286, 0.8359], ["Sr", 0.1613, 0.9056, 0.8682], ["O", 0.0218, 0.8366, 0.5786], ["Si", 0.7731, 0.0261, 0.7602], ["O", 0.0428, 0.8417, 0.7187], ["Sr", 0.3107, 0.6739, 0.511], ["O", 0.3503, 0.5417, 0.572], ["O", 0.1297, 0.8417, 0.6468], ["O", 0.0238, 0.211, 0.824], ["Si", 0.8262, 0.138, 0.9051], ["O", 0.1948, 0.6544, 0.4437], ["O", 0.7849, 0.2292, 0.8143], ["O", 0.8906, 0.0312, 0.7885], ["O", 0.926, 0.6152, 0.7577], ["O", 0.4885, 0.2964, 0.7047], ["Si", 0.3429, 0.6518, 0.6046], ["O", 0.514, 0.9918, 0.4568], ["O", 0.7726, 0.9268, 0.7233], ["Sr", 0.6301, 0.1417, 0.4998], ["Sr", 0.6788, 0.6859, 0.7436], ["Si", 0.6866, 0.9721, 0.6021], ["O", 0.3799, 0.3716, 0.9845], ["O", 0.0932, 0.2287, 0.7316], ["O", 0.7961, 0.7508, 0.8022], ["O", 0.621, 0.3405, 0.7705], ["O", 0.2008, 0.6815, 0.6004], ["Si", 0.0596, 0.9212, 0.6787], ["Si", 0.9056, 0.6032, 0.8796], ["O", 0.4746, 0.123, 0.545], ["Si", 0.5741, 0.2093, 0.9179], ["O", 0.8163, 0.9815, 0.5798], ["Si", 0.1176, 0.8618, 0.7593], ["O", 0.7595, 0.8145, 0.4521], ["O", 0.2773, 0.2948, 0.4553], ["O", 0.993, 0.4338, 0.705], ["O", 0.9655, 0.6046, 0.8346], ["Si", 0.8014, 0.8884, 0.6776], ["O", 0.3278, 0.7581, 0.8985], ["O", 0.6954, 0.9203, 0.6468], ["O", 0.6212, 0.341, 0.8995], ["O", 0.9021, 0.0856, 0.9426], ["O", 0.4089, 0.9719, 0.6055], ["O", 0.874, 0.8545, 0.5182], ["Sr", 0.6724, 0.8096, 0.866], ["O", 0.9246, 0.9515, 0.6631], ["O", 0.5285, 0.893, 0.9118], ["O", 0.1352, 0.0404, 0.6878], ["O", 0.5804, 0.5071, 0.7123], ["O", 0.417, 0.4468, 0.7659], ["O", 0.117, 0.1202, 0.4279], ["O", 0.2025, 0.5225, 0.9583], ["Si", 0.3866, 0.1446, 0.855], ["O", 0.5279, 0.113, 0.7481], ["Si", 0.5252, 0.0389, 0.7888], ["O", 0.103, 0.0443, 0.9821], ["O", 0.6592, 0.1344, 0.4228], ["Si", 0.377, 0.4219, 0.5485], ["O", 0.1412, 0.0063, 0.764], ["O", 0.6616, 0.9811, 0.7884], ["O", 0.4706, 0.7201, 0.7587], ["O", 0.6333, 0.6037, 0.4227], ["O", 0.9803, 0.6583, 0.6295], ["O", 0.4799, 0.7466, 0.4699], ["O", 0.9847, 0.4559, 0.9797], ["Si", 0.0514, 0.1097, 0.9425], ["O", 0.755, 0.4426, 0.9551], ["Si", 0.0806, 0.7507, 0.6129], ["O", 0.5025, 0.3607, 0.5655], ["O", 0.5584, 0.223, 0.9656], ["Si", 0.4548, 0.8925, 0.5674], ["O", 0.4674, 0.0719, 0.6753], ["O", 0.1045, 0.0776, 0.9019], ["O", 0.8391, 0.3968, 0.7622], ["O", 0.3223, 0.7607, 0.8237], ["Sr", 0.5691, 0.4542, 0.6424], ["O", 0.2492, 0.7981, 0.7537], ["O", 0.6154, 0.0969, 0.6122], ["Si", 0.4438, 0.159, 0.7132], ["O", 0.8493, 0.3556, 0.4242], ["O", 0.9798, 0.7379, 0.4567], ["O", 0.8071, 0.7421, 0.6741], ["O", 0.3297, 0.2709, 0.8418], ["O", 0.848, 0.2834, 0.9047], ["O", 0.9439, 0.9689, 0.452], ["O", 0.6014, 0.8996, 0.5704], ["Si", 0.0612, 0.5514, 0.9516], ["Si", 0.8819, 0.8533, 0.5661], ["Si", 0.928, 0.6981, 0.7989], ["Si", 0.0703, 0.6288, 0.4699], ["O", 0.4026, 0.6139, 0.6447], ["O", 0.4118, 0.2086, 0.6166], ["O", 0.6259, 0.6311, 0.9852], ["O", 0.0407, 0.798, 0.7949], ["Sr", 0.3379, 0.5931, 0.7159], ["O", 0.2979, 0.3002, 0.5552], ["O", 0.3021, 0.5454, 0.8575], ["O", 0.8061, 0.7541, 0.5915], ["O", 0.4318, 0.7612, 0.9684], ["O", 0.8625, 0.0723, 0.8643], ["O", 0.5164, 0.2872, 0.4734], ["O", 0.8605, 0.7303, 0.8926], ["O", 0.3028, 0.8832, 0.4486], ["O", 0.4244, 0.9373, 0.7847], ["Si", 0.9036, 0.1401, 0.8229], ["Si", 0.4069, 0.8448, 0.9286], ["Si", 0.3714, 0.6713, 0.8602], ["O", 0.017, 0.5409, 0.9062], ["Si", 0.4314, 0.8781, 0.4735], ["Si", 0.8905, 0.8425, 0.4708], ["O", 0.2366, 0.4115, 0.7014]]}, "definitions": "The barrier for holes is the channel's valence edge less the insulator's, and that for electrons is the insulator's conduction edge less the channel's. By our own rule, the glass's valence edge passes over one filled level for every 20 anions, which in oxides usually puts it 0.2 to 0.7 eV under the highest, and with nitrogen can put it further. Its conduction edge passes over up to as many empty levels that are spread over fewer than ten atoms.", "run_times": ["r²SCAN and HSE06 on the channel's crystal in our DFT code (8 atoms): 40 s on 16 vCPUs (AMD EPYC).", "melt, quench and vibrations of the glass with PET-MAD, 6 runs (112 atoms): 2,653 to 2,902 s each on 4 vCPUs (AMD EPYC).", "r²SCAN relaxation of the glass in our DFT code, 6 runs (112 atoms): 242 to 534 s each on 16 vCPUs (AMD EPYC, Intel Xeon).", "levels of the glass in our DFT code, once with HSE06 and twice with dielectric-dependent PBE0, 6 runs (112 atoms): 227 to 497 s each on 16 vCPUs (AMD EPYC, Intel Xeon).", "melt and quench of the insulator on the channel with PET-MAD, 10 runs (230 atoms): 450 to 1,558 s each on 16 vCPUs (AMD EPYC, Intel Xeon).", "r²SCAN relaxation of the stack in our DFT code, 10 runs (230 atoms): 196 to 459 s each on 16 vCPUs (AMD EPYC, Intel Xeon)."]}